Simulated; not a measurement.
{"formula": "BaV2O6", "space_group": "P-31m", "property": "Seebeck coefficient against doping and temperature", "of": {"carriers": "holes"}, "method": {"name": "Boltzmann equation at a constant relaxation time, on r²SCAN's bands with spin–orbit coupling", "program": "The DFT code and BoltzTraP2 26.3.1", "known_error": "In our only tests with gaps over 1 eV in r²SCAN, on three oxides and TiCoSb, whose gaps reach 2.2 eV, it fell short of all 14 measured coefficients, typically by a third."}, "notes": ["BoltzTraP2 interpolated the bands from 145 k-points that symmetry leaves distinct, and misses further points near the edges by about 1 meV.", "Each mass is that of one parabolic band with as many holes and the same conductivity or Seebeck coefficient.", "The values without an axis are for grains of all orientations side by side.", "While one sign of carrier conducts, the coefficient depends on how the relaxation time changes with energy, and not on its length. The second set of values has scattering in proportion to the density of states, which in doped crystals missed measurements by more, nearly always falling short, and sometimes had the wrong sign.", "Doping only moves the Fermi level in the static crystal's bands, which is crude at 10²¹ per cm³. Phonon drag and polarons are left out, and whether the crystal can be so doped or so heated isn't calculated.", "The remaining notes are on the crystal's structure and ground state.", "The gap in r²SCAN is typically 20 to 30% too narrow, by our tests."], "caution": "Some of these results are doubtful; see the notes after them.", "values": {"net_doping_per_cm3": [1e+18, 1e+19, 1e+20, 1e+21], "seebeck_coefficient_microvolt_per_K": {"300 K": [509, 313, 138, 74], "600 K": [627, 430, 245, 129], "900 K": [721, 524, 332, 175]}, "seebeck_coefficient_with_scattering_by_density_of_states_microvolt_per_K": {"300 K": [452, 259, 94, -30], "600 K": [545, 347, 159, 4], "900 K": [612, 414, 220, 49]}, "seebeck_coefficient_by_axis_microvolt_per_K": {"a": {"300 K": [511, 316, 140, 69], "600 K": [626, 429, 243, 121], "900 K": [714, 517, 324, 165]}, "c": {"300 K": [503, 307, 131, 88], "600 K": [629, 433, 251, 151], "900 K": [738, 541, 350, 198]}}, "conductivity_over_relaxation_time_1e18_per_ohm_m_s": {"300 K": [0.024, 0.24, 2.3, 18], "600 K": [0.021, 0.21, 2.0, 16], "900 K": [0.016, 0.16, 1.5, 12]}, "conductivity_over_relaxation_time_by_axis_1e18_per_ohm_m_s": {"a": {"300 K": [0.026, 0.26, 2.6, 20], "600 K": [0.023, 0.23, 2.2, 17], "900 K": [0.017, 0.17, 1.6, 13]}, "c": {"300 K": [0.02, 0.2, 1.9, 14], "600 K": [0.017, 0.17, 1.7, 13], "900 K": [0.014, 0.14, 1.3, 11]}}, "undoped_seebeck_coefficient_microvolt_per_K": {"900 K": 42}, "undoped_seebeck_coefficient_with_scattering_by_density_of_states_microvolt_per_K": {"900 K": 680}, "undoped_seebeck_coefficient_by_axis_microvolt_per_K": {"a": {"900 K": -163}, "c": {"900 K": 1190}}, "undoped_conductivity_over_relaxation_time_1e18_per_ohm_m_s": {"900 K": 0.00013}, "undoped_conductivity_over_relaxation_time_by_axis_1e18_per_ohm_m_s": {"a": {"900 K": 0.00017}, "c": {"900 K": 6e-05}}, "undoped_carriers_of_each_sign_per_cm3": {"900 K": 4400000000000000.0}, "fermi_level_below_the_valence_band_top_eV": {"300 K": [-0.09, -0.03, 0.06, 0.24], "600 K": [-0.24, -0.12, 0.01, 0.2], "900 K": [-0.43, -0.25, -0.07, 0.14]}, "conductivity_mass_in_electron_masses": {"300 K": [1.2, 1.2, 1.2, 1.6], "600 K": [1.3, 1.3, 1.4, 1.8], "900 K": [1.8, 1.8, 1.8, 2.3]}, "seebeck_mass_in_electron_masses": {"300 K": [1.1, 1.1, 1.2, 2.6], "600 K": [1.4, 1.4, 1.5, 2.5], "900 K": [1.9, 2.0, 2.0, 2.6]}, "highest_power_factor_over_relaxation_time_1e10_W_per_m_K2_s": {"300 K": 9.9, "600 K": 26, "900 K": 38}, "doping_at_that_power_factor_per_cm3": {"300 K": 1e+21, "600 K": 1e+21, "900 K": 1e+21}, "seebeck_coefficient_at_that_power_factor_microvolt_per_K": {"300 K": 74, "600 K": 129, "900 K": 175}, "with_a_coefficient_of_at_least_100_microvolt_per_K": {"highest_power_factor_over_relaxation_time_1e10_W_per_m_K2_s": {"300 K": 4.4}, "doping_at_that_power_factor_per_cm3": {"300 K": 1e+20}, "seebeck_coefficient_at_that_power_factor_microvolt_per_K": {"300 K": 121}}, "gap_of_these_bands_eV": 1.83}, "structure": {"cell": {"a": 5.025, "c": 5.607}, "sites": [["Ba", "1a", 0, 0, 0], ["V", "2d", "1/3", "2/3", 0.5], ["O", "6k", 0.4213, 0, 0.3037]], "relaxed_in": "r²SCAN", "starting_structure": "a calculated one from the Alexandria database"}, "ground_state": {"method": "r²SCAN", "program": "dft", "energy_above_hull_meV_per_atom": 94, "magnetic_order": "none"}, "notes_on_the_results": {"notes": ["The bands have a gap of 1.83 eV, against a gap of 1.84 eV without spin–orbit coupling.", "Within 0.3 eV of their top, the valence bands have maxima at Γ (one valley), at a point near k = (0.67, −0.33, 0.14) (2 valleys, 0.22 eV lower) and at a point near k = (0.67, −0.33, 0.13) (2 valleys, 0.24 eV lower). Here k is in the reciprocal axes of the conventional cell. Valleys with a barrier of under 15 meV between them count as one.", "The undoped values hang on the gap, and the coefficient above all on the assumption that electrons and holes have the same relaxation time. At 900 K they hold only for a perfect crystal, since a real one's defects can outnumber so few carriers. At 900 K the coefficient can be tens of μV/K off, since the sums count no state over 18 kT from the Fermi level. At 300 and 600 K the gap is too wide for the sums to give them.", "The highest power factor is sought among the dopings of 10¹⁷ to 10²¹ per cm³ that give the coefficient the carriers' own sign, and leave the Fermi level within 0.5 eV of the gap. At 300, 600 and 900 K it is still rising at one of those limits. At 300 K its coefficient is under 100 μV/K in size, so the carriers' own conduction of heat would leave a poor thermoelectric.", "The remaining notes are on the crystal's structure and ground state.", "The crystal lies 94 meV per atom above another structure of this formula, one from the Materials Project in space group C222."]}, "run_times": {"this_property": ["r²SCAN+SOC single point with band energies, 2 runs (9 atoms, 81 k-points): 12 s (bands at 55 k-points) and 16 s (bands at 130 k-points) on 16 vCPUs (Intel Xeon).", "BoltzTraP2, band interpolation and Boltzmann transport (9 atoms, 13 bands, 145 irreducible k-points): 6 s on 4 vCPUs (AMD EPYC).", "BoltzTraP2, band interpolation and search for valleys (9 atoms, 13 bands, 145 irreducible k-points): 2 s on 4 vCPUs (AMD EPYC).", "Together these used 8.0 vCPU-minutes."]}}